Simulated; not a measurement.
{"formula": "V4Fe3Co", "space_group": "P4/mmm", "property": "magnetic moments under pressure", "method": {"name": "r²SCAN, from cells of slightly less and more volume with the shape and atoms relaxed, at 0 K", "program": "dft", "known_error": "In our tests of r²SCAN on three strongly magnetic metals, the net moment's fall with pressure was within 12% of the measured one in two of them, but three times too small in YFe₂, and in 29 crystals whose d ln m/d ln V was 1 or more, another meta-GGA found no magnetic order in half, and typically differed by a factor of two in the rest."}, "notes": ["The remaining notes are on the crystal's structure and ground state.", "r²SCAN puts the magnetic metals Cr, Fe and Co too low in energy beside many of their compounds, so one that has been made can seem unstable, most of all where that element is among its competing phases.", "r²SCAN can give a metal moments that are too large, or that the real one lacks, and can choose the wrong order."], "values": {"log_moment_slope_with_log_volume": 2.63, "hydrostatic_bulk_modulus_GPa": 142}, "structure": {"cell": {"a": 2.922, "c": 11.596}, "sites": [["V", "2g", 0, 0, 0.1262], ["V", "2g", 0, 0, 0.3773], ["Fe", "1c", 0.5, 0.5, 0], ["Fe", "2h", 0.5, 0.5, 0.2552], ["Co", "1d", 0.5, 0.5, 0.5]], "relaxed_in": "r²SCAN", "starting_structure": "a calculated one from the Alexandria database"}, "ground_state": {"method": "r²SCAN", "program": "dft", "energy_above_hull_meV_per_atom": 80, "magnetic_order": "ferrimagnetic"}, "notes_on_the_results": {"notes": ["With 2% less and more volume (steps of 0.02 in ln V), and the shape and atoms relaxed, in the same magnetic order, the pressure changes by +3.01 and −2.67 GPa, which is a bulk modulus of 142 GPa. Each 1% of volume changes a by 0.34% and c by 0.33%.", "The integral of the spin density's size, which is 1.73 μB per atom, changes by −5.20% when squeezed and by +5.30% when stretched, so d ln m/d ln V is 2.63. The net moment changes by +0.085 and −0.132 μB per formula unit."]}, "run_times": {"this_property": ["r²SCAN relaxation in a fixed cell, 5 runs (8 atoms, 864 k-points, spin-polarised): from 21 s to 42 s (both of those: 3 steps) on 16 vCPUs (Intel Xeon), summing to 2.4 min."]}}